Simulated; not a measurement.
{"formula": "SrYGe3", "space_group": "Cmcm", "property": "electric field gradients and quadrupole couplings", "method": {"name": "r²SCAN", "program": "dft", "known_error": "In our tests on 74 crystals, 83 quadrupole couplings of various elements lay typically 10% from the measured ones, and within 25% four times in five, though small ones can be far off."}, "notes": ["The gradients are for atoms at rest. Vzz is the tensor's principal value of largest size. A coupling is the size of eQVzz/h, for the isotope's tabulated quadrupole moment Q (Stone, IAEA, INDC(NDS)-0833, 2021). A site's number counts its element's sites in the structure's order."], "caution": "Some of these results are doubtful; see the notes after them.", "structure": {"cell": {"a": 4.479, "b": 27.226, "c": 4.031}, "sites": [["Sr", "4c", 0, 0.0753, 0.25], ["Y", "4c", 0, 0.7975, 0.25], ["Ge", "4c", 0, 0.3705, 0.25], ["Ge", "4c", 0, 0.4737, 0.25], ["Ge", "4c", 0, 0.6899, 0.25]], "relaxed_in": "r²SCAN", "starting_structure": "a calculated one from the Alexandria database"}, "values": {"sites": {"Sr": {"Vzz_1e21_V_per_m2": -2.7, "asymmetry": 0.14, "isotope": "87Sr", "quadrupole_coupling_size_MHz": 19.9, "highest_NQR_line_MHz": 3.32}, "Y": {"Vzz_1e21_V_per_m2": 0.97, "asymmetry": 0.94}, "Ge1": {"Vzz_1e21_V_per_m2": -16.6, "asymmetry": 0.06, "Vzz_axis": "along a", "isotope": "73Ge", "quadrupole_coupling_size_MHz": 78.6, "highest_NQR_line_MHz": 13.1}, "Ge2": {"Vzz_1e21_V_per_m2": -9.15, "asymmetry": 0.99, "isotope": "73Ge", "quadrupole_coupling_size_MHz": 43.3, "highest_NQR_line_MHz": 6.62}, "Ge3": {"Vzz_1e21_V_per_m2": -9.76, "asymmetry": 0.28, "Vzz_axis": "along a", "isotope": "73Ge", "quadrupole_coupling_size_MHz": 46.3, "highest_NQR_line_MHz": 7.66}}}, "ground_state": {"method": "r²SCAN", "program": "dft", "energy_above_hull_meV_per_atom": 49, "magnetic_order": "none"}, "notes_on_the_results": {"notes": ["By Löwdin's projections, Ge1's p orbital along the axis of Vzz holds 1.20 electrons, and the two across it 0.83 each on average; Ge2's p orbital along the axis of Vzz holds 1.11 electrons, and the two across it 0.84 each on average; Ge3's p orbital along the axis of Vzz holds 1.18 electrons, and the two across it 0.93 each on average. These counts move charge from anions to cations, so they compare only between sites with like neighbours, and to about 0.03 electron. In our tests such counts followed large changes of a gradient, but not always those of about 10%.", "At Sr and Y, a coarser mesh of k-points may change the gradient by up to a quarter, or by 0.04 × 10²¹ V/m² where it is small.", "Where the asymmetry is near 1, Vzz's sign and axis say little."]}, "run_times": {"this_property": ["r²SCAN single point with electric field gradients, 2 runs (10 atoms): 21 s (1,600 k-points) and 21 s (768 k-points) on 16 vCPUs (AMD EPYC).", "r²SCAN single point (10 atoms, 336 k-points): 48 s on 4 vCPUs (AMD EPYC).", "Together these used 14 vCPU-minutes."]}}